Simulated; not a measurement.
{"formula": "MgHgS2", "space_group": "P-4m2", "property": "Seebeck coefficient against doping and temperature", "of": {"carriers": "electrons"}, "method": {"name": "Boltzmann equation at a constant relaxation time, on HSE06's bands with spin–orbit coupling, as our own script fitted them to its levels and r²SCAN's", "program": "The DFT code and BoltzTraP2 26.3.1", "known_error": "In our only tests with gaps over 1 eV in r²SCAN, on three oxides and TiCoSb, whose gaps reach 2.2 eV, it fell short of all 14 measured coefficients, typically by a third."}, "notes": ["BoltzTraP2 interpolated the bands from 215 k-points that symmetry leaves distinct, and misses further points near the edges by about 1 meV.", "Each mass is that of one parabolic band with as many electrons and the same conductivity or Seebeck coefficient.", "The values without an axis are for grains of all orientations side by side.", "While one sign of carrier conducts, the coefficient depends on how the relaxation time changes with energy, and not on its length. The second set of values has scattering in proportion to the density of states, which in doped crystals missed measurements by more, nearly always falling short, and sometimes had the wrong sign.", "The highest power factor is sought among the dopings of 10¹⁷ to 10²¹ per cm³ that give the coefficient the carriers' own sign, and leave the Fermi level within 0.5 eV of the gap.", "Doping only moves the Fermi level in the static crystal's bands, which is crude at 10²¹ per cm³. Phonon drag and polarons are left out, and whether the crystal can be so doped or so heated isn't calculated.", "The remaining notes are on the crystal's structure and ground state.", "The gap in r²SCAN is typically 20 to 30% too narrow, by our tests."], "caution": "Some of these results are doubtful; see the notes after them.", "values": {"net_doping_per_cm3": [1e+18, 1e+19, 1e+20, 1e+21], "seebeck_coefficient_microvolt_per_K": {"300 K": [-285, -115, -31, null], "600 K": [-376, -189, -61, null], "900 K": [-432, -240, -89, null]}, "seebeck_coefficient_with_scattering_by_density_of_states_microvolt_per_K": {"300 K": [-235, -78, -13, null], "600 K": [-322, -140, -27, null], "900 K": [-374, -185, -44, null]}, "seebeck_coefficient_by_axis_microvolt_per_K": {"a": {"300 K": [-284, -115, -30, null], "600 K": [-375, -189, -60, null], "900 K": [-431, -239, -88, null]}, "c": {"300 K": [-286, -116, -31, null], "600 K": [-377, -190, -62, null], "900 K": [-433, -242, -91, null]}}, "conductivity_over_relaxation_time_1e18_per_ohm_m_s": {"300 K": [0.14, 1.3, 11, null], "600 K": [0.13, 1.3, 11, null], "900 K": [0.12, 1.2, 10, null]}, "conductivity_over_relaxation_time_by_axis_1e18_per_ohm_m_s": {"a": {"300 K": [0.15, 1.4, 11, null], "600 K": [0.14, 1.3, 11, null], "900 K": [0.13, 1.3, 11, null]}, "c": {"300 K": [0.12, 1.2, 9.9, null], "600 K": [0.12, 1.1, 9.8, null], "900 K": [0.11, 1.1, 9.5, null]}}, "fermi_level_above_the_conduction_band_bottom_eV": {"300 K": [-0.02, 0.08, 0.35, null], "600 K": [-0.09, 0.05, 0.34, null], "900 K": [-0.19, 0.0, 0.32, null]}, "conductivity_mass_in_electron_masses": {"300 K": [0.2, 0.21, 0.26, null], "600 K": [0.22, 0.22, 0.27, null], "900 K": [0.23, 0.23, 0.27, null]}, "seebeck_mass_in_electron_masses": {"300 K": [0.19, 0.2, 0.22, null], "600 K": [0.2, 0.2, 0.22, null], "900 K": [0.21, 0.21, 0.22, null]}, "highest_power_factor_over_relaxation_time_1e10_W_per_m_K2_s": {"300 K": 1.8, "600 K": 4.9, "900 K": 8.8}, "doping_at_that_power_factor_per_cm3": {"300 K": 7e+18, "600 K": 2e+19, "900 K": 4e+19}, "seebeck_coefficient_at_that_power_factor_microvolt_per_K": {"300 K": -136, "600 K": -134, "900 K": -135}, "gap_of_these_bands_eV": 2.07}, "structure": {"cell": {"a": 4.121, "c": 5.711}, "sites": [["Mg", "1a", 0, 0, 0], ["Hg", "1c", 0.5, 0.5, 0.5], ["S", "2g", 0, 0.5, 0.233]], "relaxed_in": "r²SCAN", "starting_structure": "a calculated one, made by putting other elements into a structure from the Materials Project or the Crystallography Open Database and relaxing it with the learned potential PET-OMat"}, "ground_state": {"method": "r²SCAN", "program": "dft", "energy_above_hull_meV_per_atom": 37, "magnetic_order": "none"}, "notes_on_the_results": {"notes": ["The bands are r²SCAN's, corrected by a fit to HSE06's own levels at 63 k-points. Near the edges the fit misses a point that is left out of it by about 4 meV, on average.", "The bands have a gap of 2.07 eV, against a gap of 1.51 eV in r²SCAN with spin–orbit coupling.", "Within 0.3 eV of their bottom, the conduction bands have minima at Γ (one valley).", "A null Seebeck coefficient at one doping is where the Fermi level would lie over 0.5 eV beyond the gap, which wasn't calculated."]}, "run_times": {"this_property": ["r²SCAN+SOC single point with band energies, 5 runs (4 atoms, 96 k-points): from 9 s (bands at 7 k-points) to 17 s (bands at 56 k-points) on 4 vCPUs (AMD EPYC), summing to 55 s.", "r²SCAN+SOC single point with band energies (4 atoms, 96 k-points, bands at 125 k-points): 11 s on 16 vCPUs (AMD EPYC).", "Gaussian-process model of a hybrid's correction to the bands, 3 runs: 1 s each on 4 vCPUs (AMD EPYC), summing to 3 s.", "HSE06+SOC single point with band energies, 2 runs (4 atoms, 64 k-points, light settings): 34 s (bands at 20 k-points) and 40 s (bands at 28 k-points) on 16 vCPUs (AMD EPYC).", "BoltzTraP2, band interpolation and Boltzmann transport (4 atoms, 8 bands, 215 irreducible k-points): 13 s on 4 vCPUs (AMD EPYC).", "BoltzTraP2, band interpolation and search for valleys (4 atoms, 8 bands, 215 irreducible k-points): 14 s on 4 vCPUs (AMD EPYC).", "Together these used 28 vCPU-minutes."]}}